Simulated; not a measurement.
{"formula": "BiFe2Si2O9", "space_group": "P1", "property": "Bader charges", "method": {"name": "r²SCAN+U+rVV10 (U = 2.5 eV on Fe), with Bader's analysis of the density", "program": "our DFT code", "known_error": "In our tests on over 100 crystals, our DFT code's and VASP's mean charges of an element differed by 0.01 e in the median, and by about 0.3 e at most, in perchlorates, where our DFT code's match a calculation with all the electrons."}, "notes": ["Sites are numbered by element in the order of the structure's list, and are given only where an element's atoms differ by 0.05 e or more.", "A Bader charge is not an oxidation state: in a salt it's usually smaller, and in an alloy it also counts how the atoms share the space.", "Our own script averages the atoms' charges, and gives any maximum of the density on a bond between two like atoms of a non-metal or metalloid to those atoms.", "The values leave out spin–orbit coupling.", "The remaining notes are on the crystal's structure and ground state.", "In our tests on oxides, the gap in r²SCAN with a U missed measured ones by 0.5 eV on average, and was about as often too wide as too narrow.", "r²SCAN+U+rVV10 can choose the wrong magnetic order, or give one to a crystal that really has none."], "caution": "The crystal's structure or ground state is in some doubt; see the notes after the results.", "values": {"mean_charges_e": {"Bi": 1.96, "Fe": 1.98, "Si": 3.34, "O": -1.4}, "charges_of_unlike_sites_e": {"O1": -1.18, "O2": -1.5, "O3": -1.19, "O4": -1.69, "O5": -1.69, "O6": -1.51, "O7": -1.2, "O8": -0.95, "O9": -1.69}, "mean_basin_volumes_Å3": {"Bi": 21.8, "Fe": 7.2, "Si": 2.7, "O": 14.7}}, "structure": {"cell": {"a": 5.147, "b": 5.186, "c": 7.639, "alpha": 95.53, "beta": 96.46, "gamma": 119.22}, "sites": [["Bi", "1a", 0, 0, 0], ["Fe", "1a", 0.4322, 0.7516, 0.2823], ["Fe", "1a", 0.7521, 0.4262, 0.2756], ["Si", "1a", 0.2155, 0.5515, 0.6498], ["Si", "1a", 0.5533, 0.2075, 0.6474], ["O", "1a", 0.0682, 0.7021, 0.148], ["O", "1a", 0.1315, 0.5085, 0.4372], ["O", "1a", 0.3927, 0.4009, 0.1324], ["O", "1a", 0.4022, 0.9069, 0.738], ["O", "1a", 0.4178, 0.4111, 0.7224], ["O", "1a", 0.4992, 0.1327, 0.4342], ["O", "1a", 0.6943, 0.0454, 0.1435], ["O", "1a", 0.7244, 0.7502, 0.4186], ["O", "1a", 0.9122, 0.3941, 0.7378]], "relaxed_in": "r²SCAN+U+rVV10 (U = 2.5 eV on Fe)", "starting_structure": "a calculated one from the Alexandria database"}, "ground_state": {"method": "r²SCAN+U+rVV10", "program": "our DFT code", "energy_above_hull_meV_per_atom": 82, "magnetic_order": "ferrimagnetic", "kind_of_order_is_decided_in_this_method": false}, "notes_on_the_results": {"notes": ["The remaining notes are on the crystal's structure and ground state.", "The crystal's relaxation began in space group Cm with 14 atoms in the primitive cell, and didn't keep that symmetry.", "The magnetic order is undecided, since the lowest states are too close to rank with confidence.", "The gap depends on the order: in r²SCAN+U+rVV10 and on the same k-points, another state, with opposed spins and no net moment, has a gap that is 0.15 eV wider.", "Against the structure on which the magnetic orders were first compared, the lowest one's relaxation shifts atoms by up to 0.12 Å."]}, "run_times": {"this_property": ["Our DFT code, r²SCAN+U+rVV10 single point with Bader charges (28 atoms, 120 k-points, spin-polarised): 3.1 min on 16 vCPUs (AMD EPYC)."]}}